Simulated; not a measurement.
{"formula": "Cd4SeS3", "space_group": "R3m", "property": "quasiparticle band gap", "method": {"name": "G₀W₀ from r²SCAN, without phonons or spin–orbit coupling, but for the values that name the coupling", "program": "dft", "known_error": "In our tests on 44 semiconductors without heavy atoms, none an oxide, G₀W₀ from r²SCAN missed the measured band gap by 0.15 eV on average, and was more often too wide."}, "notes": ["For the gap with spin–orbit coupling, each band edge is moved as the coupling moves it in r²SCAN.", "The DFT code gives the quasiparticle levels, and our own scripts extrapolate them in plane waves and k-points and interpolate them onto a denser mesh of k-points."], "caution": "The crystal's structure or ground state is in some doubt; see the notes after the results.", "structure": {"cell": {"a": 4.179, "c": 40.997}, "sites": [["Cd", "3a", 0, 0, 0], ["Cd", "3a", 0, 0, 0.2447], ["Cd", "3a", 0, 0, 0.4964], ["Cd", "3a", 0, 0, 0.7481], ["Se", "3a", 0, 0, 0.3091], ["S", "3a", 0, 0, 0.0617], ["S", "3a", 0, 0, 0.5582], ["S", "3a", 0, 0, 0.8099]], "relaxed_in": "r²SCAN+rVV10", "starting_structure": "a calculated one from the Alexandria database"}, "values": {"band_gap_eV": 1.98, "gap_type": "direct", "valence_top_at": "Γ", "conduction_bottom_at": "Γ", "least_direct_gap_eV": 1.98, "numerical_error_eV": 0.07, "quasiparticle_weight_at_valence_top": 0.77, "quasiparticle_weight_at_conduction_bottom": 0.81, "gap_between_the_same_states_in_r²SCAN_eV": 1.21, "gap_between_the_same_states_with_bare_exchange_eV": 7.1, "band_gap_with_spin_orbit_eV": 1.88, "least_direct_gap_with_spin_orbit_eV": 1.88}, "ground_state": {"method": "r²SCAN+rVV10", "program": "dft", "energy_above_hull_meV_per_atom": 7, "band_gap_eV": 1.16, "magnetic_order": "none"}, "notes_on_the_results": {"notes": ["G₀W₀ starts from r²SCAN without rVV10, whose gap on this structure is 1.21 eV.", "On 64 k-points, with the screening and the empty bands cut off at 100 eV, G₀W₀'s gap is an unconverged 1.76 eV. Extrapolating the mesh, from 25 and 64 points, changes that by +0.05 eV. Extrapolating the basis, by runs with harder PAW files and cutoffs of up to 260 eV on a coarser mesh, and by a remainder that is fitted to higher cutoffs in small cells, changes it by +0.17 eV. The numerical error is about ±0.07 eV, mostly from the basis.", "The remaining notes are on the crystal's structure and ground state.", "Another structure of this formula, one from Alexandria in space group Pmn2_1, lies 5 meV per atom below the crystal."]}, "run_times": {"this_property": ["G₀W₀@r²SCAN quasiparticle energies with their ground state, 4 runs (8 atoms): from 25 s (4 k-points, 526 bands, 100 eV screening cutoff) to 3.9 min (25 k-points, 526 bands, 100 eV screening cutoff) on 4 vCPUs (Intel Xeon), summing to 7.1 min.", "G₀W₀@r²SCAN quasiparticle energies with their ground state, 2 runs (8 atoms): 2.4 min (4 k-points, 2,025 bands, 260 eV screening cutoff) and 5.4 min (64 k-points, 526 bands, 100 eV screening cutoff) on 16 vCPUs (Intel Xeon).", "r²SCAN+rVV10 single point with band energies, 2 runs (8 atoms, 64 k-points): 12 s (bands at 4 k-points) and 15 s (bands at 1 k-point) on 4 vCPUs (Intel Xeon).", "r²SCAN single point, 2 runs (8 atoms): 8 s (64 k-points) and 12 s (196 k-points) on 4 vCPUs (Intel Xeon).", "r²SCAN single point with band energies, 3 runs (8 atoms, 64 k-points): from 7 s (bands at 1 k-point) to 30 s (bands at 41 k-points) on 4 vCPUs (Intel Xeon), summing to 46 s.", "r²SCAN+SOC single point with band energies (8 atoms, 64 k-points, with a search for the band edges): 48 s on 16 vCPUs (Intel Xeon).", "Together these used 2.9 vCPU-hours."]}}